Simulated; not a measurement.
{"formula": "Rb4Ag2SbAs", "space_group": "Amm2", "property": "relaxed structure and formation energy", "method": {"name": "r²SCAN+rVV10", "program": "dft"}, "notes": ["A learned potential took the relaxation's first steps, and DFT finished it. No distortion of lower symmetry was looked for, except any that an order of spins or orbitals brings, so the crystal may be unstable against one.", "The values with spin–orbit coupling rest on a further run, with no atom moved. All the others leave it out.", "The hull is built from a list of measured and predicted phases of these elements, in the same method. Most of those were relaxed by a learned potential and then loosely by DFT, which in a few left the potential's cell as it was.", "In our tests the cohesive energies of 22 transition metals missed by 0.4 eV per atom on average, and a compound carries its elements' errors in proportion.", "A label such as Rb1 counts that element's sites, in the structure's order.", "The formation energy is relative to bcc Rb, fcc Ag, rhombohedral Sb and grey As.", "Our list of phases has no other structure of this formula, so none was compared.", "The gap in r²SCAN+rVV10 is typically 20 to 30% too narrow, by our tests."], "structure": {"cell": {"a": 6.325, "b": 10.658, "c": 8.195}, "sites": [["Rb", "4d", 0, 0.165, 0], ["Rb", "4e", 0.5, 0.1752, 0.2927], ["Ag", "4c", 0.264, 0, 0.6634], ["Sb", "2a", 0, 0, 0.4063], ["As", "2b", 0.5, 0, 0.9136]], "relaxed_in": "r²SCAN+rVV10", "before_relaxation": {"source": "a calculated one from the Open Quantum Materials Database", "space_group": "Amm2", "cell": {"a": 6.501, "b": 10.837, "c": 8.244}, "sites": [["Rb", "4d", 0, 0.1661, 0], ["Rb", "4e", 0.5, 0.1749, 0.2988], ["Ag", "4c", 0.2643, 0, 0.6636], ["Sb", "2a", 0, 0, 0.408], ["As", "2b", 0.5, 0, 0.9124]]}}, "values": {"formation_energy_eV_per_atom": -0.463, "energy_above_hull_meV_per_atom": 2, "cohesive_energy_eV_per_atom": 2.4, "band_gap_eV": 1.47, "gap_is_direct": true, "least_direct_gap_eV": 1.47, "density_g_per_cm3": 4.53, "volume_Å3_per_atom": 34.53, "magnetic_order": "none", "formation_energy_with_spin_orbit_eV_per_atom": -0.463, "band_gap_with_spin_orbit_eV": 1.45, "least_direct_gap_with_spin_orbit_eV": 1.45, "dimensions_of_bonding": 3, "is_polar": true, "nearest_neighbours_Å": {"Ag–As": 2.54, "Ag–Sb": 2.69, "Rb–Rb": 3.52, "Rb–As": 3.6}, "neighbours": {"Rb1": "7 Rb (1 at 3.52, 4 at 3.97 and 2 at 4.48 Å), 2 Sb at 3.65 and 3.77 Å, 4 Ag (2 at 3.67 and 2 at 4.16 Å) and 2 As at 3.69 Å", "Rb2": "2 As at 3.60 and 3.62 Å, 5 Rb (1 at 3.73 and 4 at 3.97 Å), 2 Sb at 3.79 Å and 4 Ag (2 at 3.87 and 2 at 3.92 Å)", "Ag": "1 As at 2.54 Å, 1 Sb at 2.69 Å, 2 Ag at 2.99 and 3.34 Å and 8 Rb at 3.67 to 4.16 Å", "Sb": "2 Ag at 2.69 Å (77° apart) and 8 Rb (2 at 3.65, 2 at 3.77 and 4 at 3.79 Å)", "As": "2 Ag at 2.54 Å (72° apart) and 8 Rb (2 at 3.60, 2 at 3.62 and 4 at 3.69 Å)"}, "lowest_mixture_of_other_formulas": [{"formula": "Rb2AgAs", "space_group": "Cmcm", "share_of_atoms": 0.5, "formation_energy_eV_per_atom": -0.463, "structure_is_by_analogy": true}, {"formula": "Rb2AgSb", "space_group": "Cmcm", "share_of_atoms": 0.5, "formation_energy_eV_per_atom": -0.466, "structure_is_by_analogy": true}], "energy_above_that_mixture_meV_per_atom": 2}, "notes_on_the_results": {"notes": ["The relaxed crystal is itself among the listed phases, one from OQMD.", "No moments survive from a start with parallel spins.", "The band gap is direct, at Γ."], "on_the_method": {"known_error": "On compounds with a large volume per atom in our tests, it missed measured formation enthalpies by 0.06 eV per atom and volumes by 1.7% on average. Its competing phases and elements may have used any of our builds. Put on one zero, their energies agreed within 0.13 meV per atom in nine of ten, but about one magnetic run in fifty ended in another state."}}, "run_times": {"relaxation_and_ground_state": ["The learned potential PET-MAD, first guess at the structure, which DFT may not use (8 atoms): 15 s on 4 vCPUs (AMD EPYC).", "r²SCAN+rVV10 single point, 3 runs (8 atoms): from 7 s (24 k-points) to 16 s (36 k-points, spin-polarised) on 4 vCPUs (AMD EPYC), summing to 38 s.", "r²SCAN+rVV10 relaxation (8 atoms, 36 k-points, 6 steps): 24 s on 4 vCPUs (AMD EPYC).", "r²SCAN+rVV10 single point with band energies, 2 runs (8 atoms, 36 k-points): 11 s (bands at 8 k-points) and 28 s (bands at 55 k-points) on 4 vCPUs (AMD EPYC).", "r²SCAN+rVV10+SOC single point with band energies (8 atoms, 24 k-points, bands at 11 k-points): 9 s on 16 vCPUs (AMD EPYC).", "Together these used 10 vCPU-minutes."]}}